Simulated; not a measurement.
{"formula": "Cd2ZnS3", "space_group": "Imm2", "property": "point defect", "of": {"defect": "S on Zn's site"}, "method": {"name": "HSE06 supercell at one k-point, with the atoms held where r²SCAN left them after a search in PBEsol, and corrected for its size", "program": "VASP 6.6.1, with our DFT code for the band gap and the permittivities, and pydefect 0.10.1 for the correction"}, "notes": ["Charges from +4 to −2 were calculated, in a supercell of 48 atoms whose images lie 9.9 Å apart. There, at one mean-value k-point, away from Γ, VASP relaxed 29 defect structures with PBEsol, and then, with r²SCAN, the best at each charge that the defect held. A relaxation stops, often at its first step in the second functional, once it is predicted to gain under 4 meV more in the first or 8 meV in the second, and that gain is counted. One that runs out of steps may have up to 50 meV left. The size correction (after Kumagai and Oba) uses a static permittivity of 8.9 to 9.2 by axis.", "VASP then ran HSE06 on six of the defect's structures and on the perfect cell, with the atoms held. Those are the states that were stable in r²SCAN or might become so, and the hybrid hasn't tested any other charge. The valence-band top is the perfect cell's highest level, moved by r²SCAN's step from its k-point to the true top, and the gap of 2.4 eV is HSE06's by our DFT code.", "Only the nearest neighbours are listed, so longer bonds may be left out.", "The remaining notes are on the crystal's structure and ground state.", "The gap in r²SCAN is typically 20 to 30% too narrow, by our tests."], "caution": "Some of these results are doubtful; see the notes after them.", "structure": {"cell": {"a": 4.013, "b": 12.119, "c": 5.743}, "sites": [["Cd", "4d", 0, 0.3368, 0], ["Zn", "2a", 0, 0, 0.0013], ["S", "2b", 0, 0.5, 0.7219], ["S", "4d", 0, 0.1578, 0.7689]], "relaxed_in": "r²SCAN", "starting_structure": "a calculated one from the Alexandria database"}, "values": {"host_band_gap_eV": 2.37, "stable_charges": [2, 1, 0, -1, -2], "transition_levels": [{"charges": "+2/+1", "above_valence_band_eV": 0.25, "below_conduction_band_eV": 2.11}, {"charges": "+1/0", "above_valence_band_eV": 0.93, "below_conduction_band_eV": 1.43}, {"charges": "0/-1", "above_valence_band_eV": 1.85, "below_conduction_band_eV": 0.51}, {"charges": "-1/-2", "above_valence_band_eV": 1.94, "below_conduction_band_eV": 0.42}]}, "ground_state": {"method": "r²SCAN", "program": "our DFT code", "energy_above_hull_meV_per_atom": 12, "magnetic_order": "none"}, "notes_on_the_results": {"notes": ["As the Fermi level rises through the gap, the defect's charge goes from +2 to +1, then 0, then −1, then −2. (+2/+1) lies 0.25 eV above the valence-band top and 2.11 eV below the conduction-band bottom. (+1/0) lies 0.93 eV above the valence-band top and 1.43 eV below the conduction-band bottom. (0/−1) lies 1.85 eV above the valence-band top and 0.51 eV below the conduction-band bottom. (−1/−2) lies 1.94 eV above the valence-band top and 0.42 eV below the conduction-band bottom.", "Counting from the valence-band top, the study from r²SCAN's energies, in the same gap, has (+2/+1) at 0.31 eV; (+1/0) at 0.89 eV; (0/−1) at 1.82 eV; (−1/−2) at 1.85 eV.", "At a charge of +2, it has 2 S at 2.06 to 2.09 Å, where Zn had 4 S at 2.33 to 2.37 Å (of which 2 S are now 2.63 to 2.65 Å away). At a charge of +1, with one unpaired electron and 82% of the atoms' spin on three S, it has 2 S at 2.09 Å, where Zn had 4 S at 2.33 to 2.37 Å (of which 2 S are now 2.86 to 2.92 Å away), and lies 0.4 Å off the site. At a charge of 0, it has 3 S at 2.24 to 2.49 Å, where Zn had 4 S at 2.33 to 2.37 Å (of which 1 S is now 3.33 Å away), and lies 0.8 Å off the site. At a charge of −1, with one unpaired electron and 63% of the atoms' spin on one S, it has 1 S at 2.08 Å, where Zn had 4 S at 2.33 to 2.37 Å (of which 3 S are now 2.73 to 3.41 Å away), and lies 1.2 Å off the site, and one S atom has moved 0.7 Å away from the defect's site. At a charge of −2, it has 1 S at 2.14 Å, where Zn had 4 S at 2.33 to 2.37 Å (of which 3 S are now 3.15 to 3.51 Å away), and lies 1.8 Å off the site, and one S atom has moved 1.3 Å away from the defect's site.", "That near the valence-band top, and at so high a charge, (+2/+1) may not lie in the gap at all, given the error of the correction for the cell's size.", "The charge −1 is stable by only 0.04 eV, which is within this method's error, so it may not be stable at all."], "on_the_method": {"known_error": "This sort of defect wasn't checked systematically, but donors' levels deeper than 0.1 eV were 0.3 eV from measured ones on average, and anion vacancies' 0.5 eV."}}, "run_times": {"this_property": ["Our DFT code, r²SCAN single point (6 atoms, 64 k-points): 4 s on 4 vCPUs (Intel Xeon 6975P-C).", "Our DFT code, HSE06 single point (6 atoms, 72 k-points): 13 s on 16 vCPUs (AMD EPYC).", "Our DFT code, r²SCAN single point with band energies (6 atoms, 135 k-points, bands at 4 k-points): 7 s on 4 vCPUs (Intel Xeon 6975P-C).", "Our DFT code, r²SCAN DFPT Γ-point phonons, permittivity and Born charges with their ground state (6 atoms, 120 k-points, 540-point k-mesh for the density and further k-points of its own for the field's response): 2.2 min on 4 vCPUs (Intel Xeon 6975P-C).", "pydefect, finite-size charge corrections, 34 runs: 1 to 3 s each on 4 vCPUs, summing to 73 s.", "Its runs, timed or not, include those on the perfect crystal, and the semilocal search for the defect's structures."]}}